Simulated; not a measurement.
{"reaction": "[Sn(H₂O)₆]⁴⁺ + Cl⁻ ⇌ [SnCl(H₂O)₅]³⁺ + H₂O", "what": "Binding of Cl⁻, to give Sn(IV) with 1 × chloride, at a net charge of +3", "ligand": {"name": "chloride", "as_a_neutral_molecule": "HCl", "SMILES_without_its_movable_protons,_and_with_its_donors_numbered": "[Cl-:1]"}, "about": "An equilibrium in water at 25 °C and infinite dilution, of the sort that decides what wet etches, cleans and polishes dissolve and keep in solution. A complex here has one central atom, and is given in its lowest form found, with whatever number of bound waters that has. Ions and ligands are crossed to fill series, so many of these species would really precipitate, polymerise or react further, or form too slowly to be seen, and none of that is considered.", "series": ["Binding of Cl⁻, to give M(IV) with 1 × chloride, at a net charge of +3", "Binding of L, with a charge of −1, to give Sn(IV) with 1 × L, at a net charge of +3", "Binding of Cl⁻, to give Sn(IV) with n × chloride, at a net charge of +4 − n"], "method": {"solvent": "There are two models of the water, both inside a continuum. The fuller one gives each solute 12 explicit outer waters, beyond any that are bound to its centre. The other has no outer waters. The continuum has no hydrogen bonds, and hydrates small or highly charged ions too weakly, so without outer waters a reaction that neutralises charge is often too favourable by many powers of ten.", "structures": "The learned potential OrbMol-v2, with a cheap continuum and corrections from DFT, searched the number of bound waters, the donors, the protons' places, the shape and the conformation. The lowest forms were then relaxed in B3LYP-D4 by PySCF, in C-PCM water with SMD's radii, with def2-SVP on H to F, def2-TZVP on heavier atoms (less the main groups' f functions), and diffuse functions on N, chalcogens and halogens. They were ranked by their free energy in ωB97M-V, the main method, less 8 kJ/mol for each bound water, which is our estimate of its gain from outer waters. The lowest was given outer waters, as were any close second and any likely form with one or two more bound waters, which may last only among outer ones. The lowest of those was then taken, by that method and the potential's vibrations, or by DFT's own where those were in doubt. It's used in every method. The model with no outer waters uses the form from which that cluster was begun, which needn't be its own lowest. Except under its clusters, a species is described below as it is with no outer waters.", "outer_waters": "The learned potential searched about 250 arrangements of the outer waters on that form, and B3LYP-D4 relaxed the whole of the likeliest cluster in which the solute keeps its protons and ligands. Its vibrations are from one-sided differences of DFT's forces, less the potential's estimate of their anharmonic error. A solute X has the chemical potential of X(H₂O)₁₂, less that of (H₂O)₁₂ at a twelfth of the liquid's concentration. One minimum so stands for the liquid's many arrangements. Bound waters may come off as it relaxes, which leaves more than 12 outer ones, and those further ones are subtracted at water's own chemical potential. The solute's conformation isn't searched again among the waters, so it may keep an inner hydrogen bond that they would really open. A free ligand, or an ion with only water's ligands, usually has the mean of two or three independent searches. Any CCSD(T) value with outer waters is ωB97M-V's, plus what CCSD(T) changes in the reaction without them, in which each proton is for this counted as H₃O⁺ less H₂O. There is none if a species has another form among the waters.", "free_energies": "All methods share the terms for nuclear motion: a rigid rotor with B3LYP-D4's unscaled harmonic vibrations, from differences of its forces, with Grimme's free-rotor entropy for modes under about 100 cm⁻¹. Small imaginary wavenumbers, which waters' nearly free turns often give, count as real. The terms include the spin's multiplicity and the symmetry number, which for a complex and its clusters is that of its donors on the nearest ideal polyhedron, halved if it's chiral and its ligand isn't. A linear complex has the whole molecule's, if that is larger. Other forms, conformers and orbital degeneracy aren't counted. Solutes are at 1 mol/L, and water is the pure liquid.", "energies": "Final energies are single points by PySCF, in the def2-TZVPD basis with density fitting, in SMD's continuum of water at 25 °C, with SMD18's radii for Br and I and at least 2 Å for each metal. Elements past Kr have def2's scalar-relativistic core potentials, and there is no other relativity, no spin–orbit coupling and no counterpoise correction. The second continuum is C-PCM, with 1.2 times the van der Waals radii (1.32 Å for H, and at least 2.4 Å for metals) and no surface tensions. The values in a vacuum are on the same structures. There most ions with two or more negative charges don't bind their last electrons, which only the basis holds in. CCSD(T) is a composite estimate of its basis limit in a vacuum, with ωB97M-V's solvation energy added: Hartree–Fock in quadruple zeta, MP2's correlation extrapolated from triple and quadruple zeta (both by PySCF), and Psi4's DLPNO-CCSD(T) less its local MP2 in triple zeta, with its normal cut-offs, but for a tight one on pairs and looser ones on triples. The bases are jun-cc-pV(n+d)Z for H, B to F and Al to Cl, cc-pwCVnZ for the d block, and aug-cc-pwCVnZ less its highest diffuse shell for the heavier p block, with core potentials from Cu on. The d block's outer cores and the heavier p block's d shells are correlated, and other cores are frozen. On 14 small reactions of ours, the local approximation was 0.014 eV (0.6% of their mean size) from canonical CCSD(T) on average, and at most 0.04 eV (3%), and bound every complex a little too weakly.", "water": "With outer waters, a water molecule's chemical potential is the step from (H₂O)₁₂ to (H₂O)₁₃, by the means of about 16 searches of each. Without them, it's that of one molecule in the continuum, at 55.34 mol/L.", "properties": "Charges, spins and Wiberg's bond orders are of ωB97M-V's orbitals in SMD, in intrinsic atomic orbitals that are built on the free atoms' Hartree–Fock orbitals. The frontier levels are that calculation's too, where the lowest empty one is often a diffuse state, and the dipole is about the centre of mass.", "tests": "Of 464 species that were searched again with twice the starts, 13 came out over 14 kJ/mol lower with outer waters, which is 2.5 powers of ten in a constant, and 13 as much higher. The largest fall was 25 kJ/mol. Of 925 searches of outer waters on ions that had several, 1 ended over 25 kJ/mol above their middle one, or the lower of two. Such a stray is left out, but wouldn't be noticed in a complex with a ligand, which nearly always has only one. In 189 reactions with no outer waters, ωB97M-V/def2-QZVPPD was 2.9 kJ/mol from the main method on average (4.2% of their free energies' mean size). In 189 reactions with no outer waters, ωB97M-V by Psi4 was 0.9 kJ/mol from the main method on average (1.3% of their free energies' mean size).", "runs": "The runs below include those on rival forms, whose warnings needn't apply to the forms that are used."}, "results": [{"model": "with 12 outer waters", "equation": "[Sn(H₂O)₆]⁴⁺ + Cl⁻ ⇌ [SnCl(H₂O)₅]³⁺ + H₂O", "known_error": "Against 553 binding constants that were measured, or follow from measured constants, ωB97M-V's values with 12 outer waters were 2.5 powers of ten off on average (50% of their mean size), with a mean error of +1.8. The other methods' average misses were: PBE0-D3(BJ) 3.3, r²SCAN-D4 2.9, CCSD(T) 2.5 (on 131). Between like-charged cases that differ only in the ion or the ligand, the 2741 changes were off by 67% of their measured mean size, and 92% of the 1754 of a power of ten or more had the right sign. Within one oxidation state, the 2708 changes were off by 67% of their measured mean size, and 92% of the 1736 of a power of ten or more had the right sign. The check of ωB97M-V, whose marks were 2 powers of ten, 50% and 85%, was missed. For the 270 with a ligand that we class, like this one, as binding by one donor, the mean error was +0.3, with a standard deviation of 1.9. For the 3 with this case's charges, the mean error was +0.4. For the 4 with this ion, the mean error was −1.0. For the 39 with this ligand, the mean error was −1.0, with a standard deviation of 2.0.", "scatter": "Independent searches of one solute's outer waters scatter by about 6 kJ/mol, which here is a standard deviation of about 1.4 in the value.", "log₁₀ K of binding": {"ωB97M-V": 4.9, "PBE0-D3(BJ)": 4.7, "r²SCAN-D4": 4.5, "CCSD(T)": 7.0}, "agreement": "The 4 methods agree in sign, and span 2.5, or 51% of ωB97M-V's value. They share the structures and the model of the water, whose errors aren't in that spread."}, {"model": "with no outer waters", "equation": "[Sn(H₂O)₆]⁴⁺ + Cl⁻ ⇌ [SnCl(H₂O)₅]³⁺ + H₂O", "known_error": "Against 553 binding constants that were measured, or follow from measured constants, ωB97M-V's values with no outer waters were 9.3 powers of ten off on average (185% of their mean size), with a mean error of +9.3. The other methods' average misses were: PBE0-D3(BJ) 10.0, r²SCAN-D4 10.1, LC-ωPBE-D3(BJ) 10.4, CCSD(T) 9.1 (on 188). Between like-charged cases that differ only in the ion or the ligand, the 2741 changes were off by 121% of their measured mean size, and 93% of the 1754 of a power of ten or more had the right sign. Within one oxidation state, the 2708 changes were off by 120% of their measured mean size, and 93% of the 1736 of a power of ten or more had the right sign. The check of ωB97M-V, whose marks were 2 powers of ten, 50% and 85%, was missed. For the 270 with a ligand that we class, like this one, as binding by one donor, the mean error was +6.9, with a standard deviation of 5.1. For the 3 with this case's charges, the mean error was +13.9. For the 4 with this ion, the mean error was +12.3. For the 39 with this ligand, the mean error was +8.3, with a standard deviation of 4.2.", "log₁₀ K of binding": {"ωB97M-V": 21.7, "PBE0-D3(BJ)": 22.8, "r²SCAN-D4": 22.5, "LC-ωPBE-D3(BJ)": 22.0, "CCSD(T)": 23.7}, "agreement": "The 5 methods agree in sign, and span 2.0, or 9% of ωB97M-V's value. They share the structures and the model of the water, whose errors aren't in that spread.", "in_another_continuum": {"ωB97M-V in C-PCM": 28.7}}], "free_energy's_parts_kJ_per_mol": {"ωB97M-V energy in a vacuum": -1742.1, "ωB97M-V SMD solvation": 1629.0, "B3LYP-D4 nuclear motion, with spin and symmetry": -10.4, "total with no outer waters": -123.6, "ωB97M-V change to the model with outer waters": 95.8, "total with 12 outer waters": -27.8}, "species": [{"species": "[Sn(H₂O)₆]⁴⁺", "spin": "singlet", "coordination_number": 6, "shape": "octahedral", "bonds_to_the_centre": [{"donor": "H₂O", "B3LYP-D4_lengths_Å": [2.082, 2.083, 2.085, 2.088, 2.09, 2.093], "ωB97M-V_bond_orders": [0.45, 0.45, 0.45, 0.45, 0.45, 0.45]}], "ωB97M-V_charges_e": {"Sn": 2.19, "H₂O, on average": 0.3}, "most_positive_proton": {"on": "O", "ωB97M-V_charge_e": 0.482, "B3LYP-D4_bond_length_Å": 0.98}, "ωB97M-V_levels_eV": {"highest filled": -14.3, "lowest empty": -1.283}, "ωB97M-V_dipole_D": 4.66, "ωB97M-V_SMD_solvation_energy_kJ_per_mol": -3456.5, "CCSD_T1_diagnostic": 0.011, "B3LYP-D4_zero_point_energy_kJ_per_mol": 399.6, "symmetry_number": 24, "searched": {"relaxations by the learned potential": 264, "constitutions ranked by DFT": 5, "forms that DFT began to relax": 6}, "other_forms": [{"form": "[Sn(H₂O)₇]⁴⁺", "spin": "singlet", "shape": "capped trigonal prismatic", "donors": {"H₂O": 7}, "free_energy_above_it_with_no_outer_waters_kJ_per_mol": {"ωB97M-V": 7.9, "PBE0-D3(BJ)": 12.5, "r²SCAN-D4": 1.8, "LC-ωPBE-D3(BJ)": 16.9}}], "forms_compared_with_outer_waters": {"about": "Each is from its own search, and as DFT left it. Their free energies are by ωB97M-V and the learned potential's vibrations, and are unsure by about 10 kJ/mol. ", "forms": [{"form": "[Sn(H₂O)₆]⁴⁺", "spin": "singlet", "shape": "octahedral", "donors": {"H₂O": 6}, "free_energy_kJ_per_mol": 0}, {"form": "[Sn(H₂O)₇]⁴⁺", "spin": "singlet", "shape": "capped octahedral", "donors": {"H₂O": 7}, "free_energy_kJ_per_mol": 28}]}, "its_clusters_with_outer_waters": [{"hydrogen_bonds_given_to_the_outer_waters": 12, "hydrogen_bonds_taken_from_them": 0, "ωB97M-V_charge_on_them_e": 1.43, "B3LYP-D4_bonds_to_the_centre_Å": {"H₂O": [2.072, 2.072, 2.074, 2.082, 2.094, 2.101]}, "ωB97M-V_chemical_potential_less_that_with_no_outer_waters_kJ_per_mol": -213.6}, {"hydrogen_bonds_given_to_the_outer_waters": 12, "hydrogen_bonds_taken_from_them": 0, "ωB97M-V_charge_on_them_e": 1.35, "B3LYP-D4_bonds_to_the_centre_Å": {"H₂O": [2.071, 2.077, 2.079, 2.09, 2.093, 2.118]}, "ωB97M-V_chemical_potential_less_that_with_no_outer_waters_kJ_per_mol": -195.9}]}, {"species": "Cl⁻", "spin": "singlet", "ωB97M-V_most_negative_donor's_charge_e": -1.0, "ωB97M-V_levels_eV": {"highest filled": -8.9, "lowest empty": 2.17}, "ωB97M-V_dipole_D": 0.0, "ωB97M-V_SMD_solvation_energy_kJ_per_mol": -269.7, "CCSD_T1_diagnostic": 0.0066, "B3LYP-D4_zero_point_energy_kJ_per_mol": 0.0, "symmetry_number": 1, "its_clusters_with_outer_waters": [{"hydrogen_bonds_given_to_the_outer_waters": 0, "hydrogen_bonds_taken_from_them": 4, "ωB97M-V_charge_on_them_e": -0.25, "ωB97M-V_chemical_potential_less_that_with_no_outer_waters_kJ_per_mol": -32.2}, {"hydrogen_bonds_given_to_the_outer_waters": 0, "hydrogen_bonds_taken_from_them": 4, "ωB97M-V_charge_on_them_e": -0.27, "ωB97M-V_chemical_potential_less_that_with_no_outer_waters_kJ_per_mol": -30.5}, {"hydrogen_bonds_given_to_the_outer_waters": 0, "hydrogen_bonds_taken_from_them": 4, "ωB97M-V_charge_on_them_e": -0.26, "ωB97M-V_chemical_potential_less_that_with_no_outer_waters_kJ_per_mol": -31.9}]}, {"species": "[SnCl(H₂O)₅]³⁺", "spin": "singlet", "coordination_number": 6, "shape": "octahedral", "opposite_each_other": ["Cl and H₂O", "H₂O and H₂O", "H₂O and H₂O"], "bonds_to_the_centre": [{"donor": "Cl", "B3LYP-D4_lengths_Å": [2.323], "ωB97M-V_bond_orders": [0.87]}, {"donor": "H₂O", "B3LYP-D4_lengths_Å": [2.123, 2.125, 2.127, 2.128, 2.13], "ωB97M-V_bond_orders": [0.41, 0.41, 0.4, 0.41, 0.41]}], "ωB97M-V_charges_e": {"Sn": 1.95, "Cl": -0.34, "H₂O, on average": 0.28}, "most_positive_proton": {"on": "O", "ωB97M-V_charge_e": 0.474, "B3LYP-D4_bond_length_Å": 0.979}, "ωB97M-V_levels_eV": {"highest filled": -12.263, "lowest empty": -1.224}, "ωB97M-V_dipole_D": 17.06, "ωB97M-V_SMD_solvation_energy_kJ_per_mol": -2066.4, "CCSD_T1_diagnostic": 0.0118, "B3LYP-D4_zero_point_energy_kJ_per_mol": 336.5, "symmetry_number": 4, "searched": {"relaxations by the learned potential": 264, "constitutions ranked by DFT": 7, "forms that DFT began to relax": 6}, "other_forms": [{"form": "[SnCl(H₂O)₆]³⁺", "spin": "singlet", "shape": "pentagonal bipyramidal", "donors": {"Cl": 1, "H₂O": 6}, "free_energy_above_it_with_no_outer_waters_kJ_per_mol": {"ωB97M-V": 12.2, "PBE0-D3(BJ)": 16.9, "r²SCAN-D4": 8.5, "LC-ωPBE-D3(BJ)": 20.3}}], "B3LYP-D4_harmonic_wavenumbers_cm⁻¹": "40i 75 95 106 117 127 144 150 166 174 184 190 213 242 350 388 402 416 419 428 488 506 525 567 603 809 824 828 860 892 1597 1599 1604 1620 1632 3646 3650 3651 3652 3661 3718 3720 3722 3724 3727", "B3LYP-D4_atoms_Å": "Sn 0.000 0.000 0.000; Cl 2.236 -0.500 0.382; O 0.356 1.858 -0.962; O -0.240 1.108 1.797; O -0.728 -1.709 1.042; O -0.120 -1.059 -1.842; O -2.038 0.498 -0.353; H -0.379 2.244 -1.482; H 1.179 1.988 -1.475; H -0.544 2.035 1.729; H -0.724 0.689 2.537; H -0.347 -2.585 0.831; H -1.699 -1.820 1.098; H 0.094 -0.561 -2.658; H -0.938 -1.569 -2.017; H -2.606 0.704 0.417; H -2.552 -0.068 -0.962", "forms_compared_with_outer_waters": {"about": "Each is from its own search, and as DFT left it. Their free energies are by ωB97M-V and the learned potential's vibrations, and are unsure by about 10 kJ/mol. ", "forms": [{"form": "[SnCl(H₂O)₅]³⁺", "spin": "singlet", "shape": "octahedral", "donors": {"Cl": 1, "H₂O": 5}, "free_energy_kJ_per_mol": 0}, {"form": "[SnCl(H₂O)₆]³⁺", "spin": "singlet", "shape": "pentagonal bipyramidal", "donors": {"Cl": 1, "H₂O": 6}, "free_energy_kJ_per_mol": 12}]}, "its_clusters_with_outer_waters": [{"hydrogen_bonds_given_to_the_outer_waters": 9, "hydrogen_bonds_taken_from_them": 1, "ωB97M-V_charge_on_them_e": 1.08, "B3LYP-D4_bonds_to_the_centre_Å": {"Cl": [2.373], "H₂O": [2.074, 2.107, 2.107, 2.111, 2.129]}, "ωB97M-V_chemical_potential_less_that_with_no_outer_waters_kJ_per_mol": -149.6}], "the_first_cluster's_B3LYP-D4_atoms_Å": "Sn 0.000 0.000 0.000; Cl 1.794 -1.534 -0.244; O 0.863 1.359 -1.360; O 0.844 1.001 1.651; O -1.050 -1.280 1.249; O -1.099 -0.856 -1.610; O -1.572 1.404 0.110; H 0.700 2.406 -1.234; H 1.807 1.226 -1.559; H 0.804 2.023 1.603; H 0.395 0.782 2.531; H -0.557 -1.818 1.971; H -1.936 -0.955 1.638; H -0.641 -0.851 -2.527; H -2.017 -0.461 -1.715; H -1.791 1.806 1.020; H -2.414 1.142 -0.363; O -0.002 -2.652 3.136; H -0.632 -2.338 3.826; H 0.870 -2.332 3.415; O 0.544 3.799 -1.027; H -0.307 4.111 -1.372; H 0.482 3.861 -0.036; O -4.565 -1.672 0.075; H -3.935 -2.371 -0.241; H -5.457 -2.044 0.000; O -3.336 -0.611 2.233; H -3.459 0.352 2.214; H -3.932 -0.982 1.532; O -1.979 -1.386 4.531; H -2.664 -1.228 3.845; H -2.447 -1.504 5.372; O 0.498 3.562 1.633; H 1.062 4.113 2.236; H -0.405 3.534 2.013; O -1.953 2.489 2.424; H -2.843 2.706 2.742; H -1.538 1.898 3.099; O 0.114 -0.867 -3.872; H -0.355 -1.350 -4.572; H 0.235 0.031 -4.222; O -0.445 0.784 3.930; H -0.951 -0.007 4.245; H 0.036 1.127 4.698; O -3.454 0.307 -1.369; H -3.983 0.730 -2.062; H -4.031 -0.355 -0.907; O 2.145 5.045 3.180; H 1.777 5.899 3.459; H 2.412 4.612 4.006; O -2.605 -3.300 -0.887; H -1.950 -2.610 -1.105; H -2.176 -3.843 -0.208"}], "run_times": ["a search by a learned potential (OrbMol-v2, with a cheap continuum), with single points by B3LYP-D4 in C-PCM water in PySCF, 3 runs (3 to 22 atoms): 18 to 235 s each on 8 vCPUs (AMD EPYC).", "relaxation of the likeliest forms by B3LYP-D4 in C-PCM water, in PySCF, 2 runs (20 to 22 atoms): 631 to 691 s each on 8 vCPUs (AMD EPYC).", "a search by a learned potential (OrbMol-v2, with a cheap continuum), with single points and forces by B3LYP-D4 in C-PCM water in PySCF, 2 runs (20 to 22 atoms): 129 to 160 s each on 8 vCPUs (Intel Xeon).", "relaxation of the likeliest forms by B3LYP-D4 in C-PCM water, in PySCF (3 atoms): 17 s on 4 vCPUs (AMD EPYC).", "vibrations by B3LYP-D4 in C-PCM water, in PySCF (3 atoms): 5 s on 4 vCPUs (AMD EPYC).", "def2-TZVPD single points in PySCF, in four functionals in SMD water, and in ωB97M-V also in C-PCM and a vacuum, 10 runs (1 to 22 atoms): 9 to 526 s each on 4 vCPUs (AMD EPYC, Intel Xeon).", "vibrations by B3LYP-D4 in C-PCM water, in PySCF, 4 runs (17 to 22 atoms): 187 to 585 s each on 16 vCPUs (AMD EPYC, Intel Xeon).", "a search of outer waters by a learned potential (OrbMol-v2, with a cheap continuum), 9 runs (37 to 58 atoms): 419 to 1,509 s each on 32 vCPUs (AMD EPYC).", "relaxation with outer waters by B3LYP-D4 in C-PCM water, in PySCF, 9 runs (37 to 58 atoms): 310 to 2,513 s each on 16 vCPUs (AMD EPYC, Intel Xeon).", "def2-TZVPD single points in PySCF, in three functionals in SMD water, 3 runs (53 to 55 atoms): 939 to 1,192 s each on 16 vCPUs (AMD EPYC, Intel Xeon).", "def2-TZVPD single points in PySCF, in three functionals in SMD water, 3 runs (56 to 58 atoms): 566 to 871 s each on 32 vCPUs (AMD EPYC, Intel Xeon).", "vibrations with outer waters by B3LYP-D4 in C-PCM water, in PySCF, 9 runs (37 to 55 atoms): 642 to 1,969 s each on 32 vCPUs (AMD EPYC, Intel Xeon).", "single point by B3LYP-D4 in C-PCM water, in PySCF (1 atoms): 11 s on 4 vCPUs (AMD EPYC).", "def2-TZVPD single points in PySCF, in three functionals in SMD water, 3 runs (37 atoms): 535 to 639 s each on 8 vCPUs (AMD EPYC, Intel Xeon)."]}